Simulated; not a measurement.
{"step": "Ge–H → H in one of that atom's back bonds, in a cell of charge −1", "site": "a dangling bond on Ge, backed by three Ge", "place": "1.5 Å into the Ge from interface 2, Ge(001) under GeO₂", "stack": "GeO₂ on Ge(001)", "series": ["H that leaves one passivated site, to end in a back bond (at H102, a dangling bond on Ge, backed by three Ge) in a stack of GeO₂ on Ge(001), by the charge", "the step X–H → H in one of that atom's back bonds, in a cell of charge −1 (X is the site's own atom), at the dangling bonds in a stack of GeO₂ on Ge(001)"], "model": "The clean cell has 193 atoms and is 11.4 × 11.4 Å in the plane. It repeats 18 Å of Ge and 11 Å of amorphous GeO₂, with no vacuum. In the plane the Ge has r²SCAN's lattice constant (a = 5.677 Å). The film is one small, fully bonded network of about 3.6 g/cm³, which stands in for the glass. The channel's atoms with one, two and three bonds to O number 4, 4 and 0 at interface 1, and 1, 4 and 3 at interface 2. The cell is one of 48 networks that were annealed by switching bonds under a model of springs, with six H atoms on chosen sorts of site. The learned potential PET-MAD relaxed the lowest, and r²SCAN chose among eight for a low energy, a clean gap, a small field in the channel and a usual density. The cell was aged until 47 anneals and pushes with PET-MAD proposed nothing that r²SCAN put 0.01 eV lower. r²SCAN then relaxed its atoms and its period. A real interface has many local structures, and this is only one.", "method": "Plane-wave PAW DFT in our DFT code, with waves that fade out about a cutoff of 510 eV and end at 561, the one k-point (¼, ¼, ¼) and 0.01 eV of Gaussian smearing. A model of springs sketched routes for this step, with its possible partners and the sides from which they meet. A learned potential followed those, and proposed 3 routes. The meta-GGA r²SCAN took a single point at each one's top, and relaxed the ends of each, with all atoms free in a fixed lattice. It ran a climbing-image nudged elastic band of five inner images on 3 of them, and the one with about the lowest top is given, with a preference for the named bonds and for low ends. The screened hybrid HSE06 then relaxed that route's ends and band again. The values in the double range-separated hybrid HISS are single points on HSE06's structures. A charge's periodic images are removed by this study's own solution of Komsa and Pasquarello's model for layered dielectrics. A band edge is the bulk's in the same functional, lined up by the potential in its layer. Every functional's start, top and end were solved with a search for lower electronic states. This is one step at one site of one model, and another mechanism can be lower. The energies have no vibrations, tunnelling or temperature.", "known_errors": "Against 10 measured activation energies of H₂'s reaction with dangling bonds and of the H's loss, with zero-point terms, HSE06 was 0.35 eV off on average (16% of their size). That missed our marks, but beat predicting no change between like cases. The others' mean misses were: HISS 0.36 eV (17%), r²SCAN 0.39 eV (18%). At the Si and Ge of a channel, its barriers counted from H₂ in the gas were on average 0.33 eV too low (21%), and its energies to free an H atom 0.48 eV too high (18%). Some of the measured barriers count from H₂ dissolved in the oxide, which could move that first error by 0.1 eV (6%) either way. Those are all in Si, SiGe, SiC or SiO₂, and no other material's, passivant's or step's energy was checked. This stack's HSE06 barrier for holes from Ge into amorphous GeO₂, as a mean over its interfaces, is 0.64 eV (16%) under the median of 3 laboratories' measurements, which span 0.9 eV. In 162 cases drawn at random, a wider search from another seed found a top over 0.1 eV lower in r²SCAN for 11, by up to 1.05 eV (65% of its barrier). In 124 cases, VASP's r²SCAN barrier on the same structures differed by 0.01 eV on average (0.9%).", "notes": ["In HSE06, HISS and r²SCAN the start has an electron in the stack's own bands, or on atoms further from the site. Its energy then may depend on this thin cell, so no barrier or reaction energy uses it."], "conventions": "The reaction energy is the end's less the start's. Each is this route's own local minimum, with the reactants or the products side by side, and their lowest form can lie well under it. Atoms keep their numbers in the clean stack, but for added ones and the site's own H, which follow those, and z runs across the layers. Each near atom is given in one periodic image, so a bond may cross the cell's edge. An IAO charge is an atom's charge in our DFT code's intrinsic atomic orbitals. This thin cell's gap is wider than the bulk's, so it can hold a carrier on atoms that it would leave in a thick layer.", "bonds_in_HSE06": {"broken": ["Ge3–Ge4"], "formed": ["Ge3–H194"]}, "reverse_barrier_eV": {"HSE06": 0.34, "HISS": 0.28, "r²SCAN": 0.37}, "eV over the neutral passivated site alone and an electron at the conduction edge of Ge": {"top": {"HSE06": 1.38, "HISS": 1.44, "r²SCAN": 1.42}, "end": {"HSE06": 1.04, "HISS": 1.15, "r²SCAN": 1.05}}, "paths": {"HSE06": {"distance_along_it_angstrom": [0.0, 0.61, 1.53, 1.9, 2.52, 3.1, 3.63], "uncorrected_energy_eV": [0.0, 0.06, 0.97, 1.0, 0.89, 0.73, 0.7], "lengths_angstrom": {"Ge3–Ge4": [2.53, 2.56, 3.24, 3.39, 3.42, 3.48, 3.51], "Ge3–H194": [3.21, 3.14, 2.6, 2.33, 1.92, 1.69, 1.63]}}, "r²SCAN": {"distance_along_it_angstrom": [0.0, 0.63, 1.21, 1.81, 2.43, 3.01, 3.6], "uncorrected_energy_eV": [0.0, 0.06, 0.63, 0.97, 0.87, 0.7, 0.65], "lengths_angstrom": {"Ge3–Ge4": [2.53, 2.56, 2.88, 3.36, 3.41, 3.45, 3.49], "Ge3–H194": [3.21, 3.14, 2.72, 2.41, 1.96, 1.7, 1.64]}}}, "hydrogen's_vibrations_in_r²SCAN": {"moving_atoms_with_all_others_held": ["H194"], "harmonic_modes_per_cm": {"start": [527, 617, 2184], "top": ["17i", 572, 1975], "end": [576, 625, 1426]}, "zero_point_energy_to_add_eV": {"barrier": {"H": -0.048, "D": -0.034}, "reverse_barrier": {"H": -0.005, "D": -0.004}, "reaction_energy": {"H": -0.043, "D": -0.031}}}, "rates": {"about": "Estimates as (kT/h) exp(−barrier/kT), with any zero-point term above, and with no entropy or tunnelling. They are for atoms that already lie as at that end, so the supply of a reactant isn't in them. A barrier under 0.15 eV has none, nor has a path with no top between its ends, or an end that is held or that lies over a dip. The isotope ratio is from the harmonic partition functions of the modes above. An error of 0.1 eV is a factor of 18 at 125 °C, and of 6 at 400 °C.", "reverse at 125 °C": {"log10_per_second": {"HSE06": 8.7, "HISS": 9.4, "r²SCAN": 8.3}, "spread_in_decades": 1.1, "rate_over_that_with_D_for_every_moving_H": 1.2}, "reverse at 400 °C": {"log10_per_second": {"HSE06": 10.6, "HISS": 11.1, "r²SCAN": 10.4}, "spread_in_decades": 0.7, "rate_over_that_with_D_for_every_moving_H": 1.3}}, "electrons_in_HSE06": {"gap of Ge, eV": 0.67, "start": {"iao_charges": {"H194": -0.03, "Ge4": 0.09, "Ge3": -0.05}, "hirshfeld_spins": {"Ge128": 0.05, "Ge3": 0.04, "Ge4": 0.04, "Ge10": 0.03}}, "top": {"iao_charges": {"H194": -0.01, "Ge4": 0.07, "Ge3": -0.1}, "hirshfeld_spins": {"Ge4": 0.38}, "localised orbitals over the valence edge of Ge": [{"eV": -0.34, "spin": "down", "filling": 1.0, "largest_shares": {"Ge3": 0.2, "Ge4": 0.08, "H194": 0.08, "Ge12": 0.04}}, {"eV": 0.63, "spin": "up", "filling": 1.0, "largest_shares": {"Ge4": 0.24, "Ge3": 0.11, "Ge128": 0.05, "O154": 0.05}}]}, "end": {"iao_charges": {"H194": -0.07, "Ge4": 0.06, "Ge3": 0.04}, "hirshfeld_spins": {"Ge4": 0.16, "Ge3": 0.05, "Ge128": 0.04}, "localised orbitals over the valence edge of Ge": [{"eV": -0.42, "spin": "down", "filling": 1.0, "largest_shares": {"Ge4": 0.2, "Ge15": 0.08, "Ge10": 0.06, "H194": 0.04}}, {"eV": 0.98, "spin": "up", "filling": 1.0, "largest_shares": {"Ge4": 0.12, "H194": 0.05, "Ge3": 0.04, "Ge128": 0.04}}]}}, "ends_in_HSE06": {"start": [{"atom": "H194", "bonds_angstrom": {"Ge4": 1.517}}, {"atom": "Ge4", "bonds_angstrom": {"H194": 1.517, "Ge15": 2.455, "Ge10": 2.48, "Ge3": 2.531}, "bond_angles_degrees": [102.2, 103.8, 107.2, 112.3, 113.0, 118.6]}, {"atom": "Ge3", "bonds_angstrom": {"Ge11": 2.488, "Ge12": 2.498, "Ge4": 2.531, "Ge128": 2.605}, "bond_angles_degrees": [99.5, 101.5, 102.0, 111.9, 115.4, 123.6]}], "end": [{"atom": "H194", "bonds_angstrom": {"Ge3": 1.629, "Ge4": 1.902}, "bond_angles_degrees": [167.8]}, {"atom": "Ge4", "bonds_angstrom": {"H194": 1.902, "Ge15": 2.461, "Ge10": 2.482}, "bond_angles_degrees": [98.7, 98.7, 100.4]}, {"atom": "Ge3", "bonds_angstrom": {"H194": 1.629, "Ge11": 2.483, "Ge12": 2.496, "Ge128": 2.557}, "bond_angles_degrees": [100.1, 100.5, 101.1, 102.8, 116.5, 130.6]}]}, "near_atoms_in_HSE06_angstrom": {"start": {"H194": [0.51, 0.28, -0.39], "Ge4": [0.01, 0.13, 1.03], "Ge3": [-1.82, -1.61, 0.78], "O171": [-0.13, 2.11, -1.64], "O162": [2.58, 0.81, -1.6], "Ge123": [1.6, 2.27, -1.51], "Ge15": [1.9, -0.67, 2.38], "Ge10": [-0.77, 2.15, 2.24], "O173": [2.08, -2.04, -1.76], "O154": [1.95, 2.87, 0.08], "O163": [-1.26, -2.02, -2.83], "Ge128": [-2.61, -2.04, -1.67], "Ge113": [2.77, -0.65, -2.54], "Ge120": [-1.67, 2.88, -1.97], "Ge12": [-0.91, -3.39, 2.28], "Ge11": [-3.63, -0.65, 2.18], "Ge7": [3.62, -1.91, 1.2], "Ge20": [0.56, -2.12, 3.8], "Ge19": [-2.31, 0.85, 3.67], "O178": [-3.82, -0.89, -2.24], "Ge2": [0.43, -4.99, 1.06], "H101": [-4.04, -3.62, 0.53], "O168": [-3.55, -3.53, -1.89]}, "top, those over 0.1 Å from the start": {"H194": [0.0, 0.0, 0.0], "Ge4": [0.77, 0.82, 1.06], "Ge3": [-1.7, -1.47, 0.65], "Ge15": [2.02, -0.63, 2.5], "Ge10": [-0.72, 2.23, 2.37], "O154": [1.98, 3.09, -0.03], "O163": [-1.34, -2.08, -2.84], "Ge128": [-2.69, -2.09, -1.66], "Ge12": [-0.95, -3.32, 2.2], "H101": [-3.95, -3.56, 0.58], "O168": [-3.65, -3.57, -1.92]}, "end, those over 0.1 Å from the start": {"H194": [-0.86, -0.67, 0.55], "Ge4": [0.53, 0.62, 0.75], "Ge3": [-2.02, -1.8, 0.72], "Ge15": [1.96, -0.53, 2.39], "Ge10": [-0.63, 2.18, 2.3], "Ge128": [-2.72, -2.1, -1.72], "Ge20": [0.59, -2.03, 3.74], "O168": [-3.69, -3.54, -1.95]}}, "other_routes_in_r²SCAN": ["Its top lies 0.04 eV over the given one's.", "Its top lies 0.06 eV over the given one's."], "run_times": ["r²SCAN relaxation in our DFT code (193 atoms): 119 s on 16 vCPUs (AMD EPYC).", "r²SCAN single point with a search for lower states in our DFT code, 4 runs (193 atoms): 159 to 796 s each on 16 vCPUs (AMD EPYC, Intel Xeon).", "sketches of the reaction's routes from a model of springs: 3 s on 2 vCPUs (Intel Xeon).", "searches for saddles and their ends with a learned potential, and not DFT (193 atoms): 4 s on one shared H100.", "r²SCAN single point in our DFT code, 3 runs (193 atoms): 220 to 343 s each on 16 vCPUs (AMD EPYC, Intel Xeon).", "r²SCAN relaxation of a reaction's end in our DFT code, 6 runs (193 atoms): 303 to 2,333 s each on 16 vCPUs (AMD EPYC, AMD EPYC 9755, Intel Xeon).", "r²SCAN elastic band in our DFT code, 3 runs (193 atoms): 1,237 to 2,390 s each on 32 vCPUs (AMD EPYC, Intel Xeon).", "HSE06 relaxation in our DFT code (193 atoms): 317 s on 32 vCPUs (AMD EPYC).", "HSE06 single point with a search for lower states in our DFT code (193 atoms): 48 s on one H200.", "HSE06 relaxation of a reaction's end in our DFT code, 2 runs (193 atoms): 557 to 919 s each on 32 vCPUs (AMD EPYC, AMD EPYC 9755).", "HSE06 elastic band in our DFT code (193 atoms): 233 s on one H100.", "HSE06 single point with a search for lower states in our DFT code, 3 runs (193 atoms): 48 to 51 s each on one H100.", "HISS single point with a search for lower states in our DFT code, 3 runs (193 atoms): 59 to 66 s each on one H100.", "HISS single point with a search for lower states in our DFT code (193 atoms): 60 s on one H200.", "r²SCAN displacements of hydrogen in our DFT code, 3 runs (193 atoms): 504 to 600 s each on 16 vCPUs (AMD EPYC, Intel Xeon 6975P-C)."]}